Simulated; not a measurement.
{"formula": "NbRh4Ga3", "space_group": "Pmma", "property": "optical response and colour of a metal", "method": {"name": "r²SCAN", "program": "dft", "known_error": "In our tests on 21 metals, its reflectance near 633 nm missed the measured one by 4 percentage points in the median, but by 19 to 28 in copper, TiN and AuAl₂, and in an earlier test by 38 in VN."}, "notes": ["The spectrum is that of independent particles, without local fields or spin–orbit coupling. The free electrons' damping isn't calculated, but taken as 0.1 eV. The transitions between bands are smeared by 0.1 eV, and their lifetimes, which would smooth peaks and dips, are left out.", "A reflectance is a flat surface's at normal incidence, and the colour is that of its mirror reflection in daylight. They and ε are means over polarisations. The film is free-standing and has that mean ε, and the sunlight is AM1.5G. The sphere is far smaller than the wavelength, and a value for a range is a mean over photon energy. The dip is the lowest clear local minimum from 390 to 750 nm, and its place is only rough.", "The lowest plasmon is taken as the first energy at which ε₁ rises through zero with an ε₂ under 2, or under 5 if that zero is sharp. The strongest peak of energy loss can lie far higher. Over 8 eV ε₁ often grazes zero, so the plasmon can be many eV wide, and another zero could have counted. Its energy hasn't been tested against measurement."], "values": {"unscreened_plasma_energy_of_free_electrons_eV": 3.07, "least_unscreened_plasma_energy_over_polarisations_eV": 1.77, "polarisation_of_plasmon_and_onset": "along a", "lowest_plasmon_eV": 18.18, "interband_onset_eV": null, "reflectance_percent": {"450 nm": 47, "550 nm": 47, "633 nm": 49, "650 nm": 49}, "permittivity_at_633_nm": {"ε1": 6.0, "ε2": 19}, "dip_in_reflectance": {"wavelength_nm": 460, "reflectance_percent": 47}, "interband_ε2": {"0.5 eV": 47, "0.75 eV": 40, "1 eV": 43, "1.25 eV": 29, "1.5 eV": 24, "2 eV": 19, "3 eV": 19, "5 eV": 10}, "colour_CIELAB": {"L*": 74, "a*": 1, "b*": 0, "C*": 1}, "sunlight_absorbed_by_an_opaque_piece_percent": 46, "daylight_through_a_10_nm_film_percent": 24, "width_of_hyperbolic_range_eV": 0.0, "absorption_of_a_small_sphere_in_water_um2_per_um3": {"400 to 700 nm": 11, "700 to 1350 nm": 5.1}, "mean_interband_ε2_from_800_to_2500_nm": 36}, "structure": {"cell": {"a": 8.816, "b": 5.803, "c": 4.458}, "sites": [["Nb", "2a", 0, 0, 0], ["Rh", "4h", 0, 0.2543, 0.5], ["Rh", "4k", 0.25, 0.2574, 0.0625], ["Ga", "2b", 0, 0.5, 0], ["Ga", "2e", 0.25, 0, 0.5489], ["Ga", "2f", 0.25, 0.5, 0.5533]], "relaxed_in": "r²SCAN", "starting_structure": "a calculated one from the Alexandria database"}, "ground_state": {"method": "r²SCAN", "program": "dft", "energy_above_hull_meV_per_atom": 44, "magnetic_order": "none"}, "notes_on_the_results": {"notes": ["The free electrons' plasma energy is 3.07 eV (3.8 along a, 1.8 along b and 3.3 along c). The plasmon is given for light polarised along a, where the crystal conducts best. That polarisation's ε₁ first rises through zero at 1.13 eV, but with an ε₂ of 28 that is too damped to count as a plasmon. The lowest zero that is sharp, or has little loss, is the plasmon at 18.18 eV.", "For light polarised along a, the ε₂ of the transitions between bands is already over 1 at 0.3 eV, the lowest energy that is looked at, so no onset is given. A clear window, in which it stays under 1 just above the plasmon, is looked for only where the plasmon lies under 5 eV.", "At 633 nm, depending on the polarisation, it reflects 50% along a, 49% along b and 48% along c, a contrast of 2 points.", "The absorption of a small sphere of it in water has no strong, clear peak between 0.5 and 5 eV, but rises to 50 μm² per μm³ by 5 eV. The sphere's plasmon needs ε₁ near −3.5 and a small ε₂.", "From 0.3 eV, the lowest energy that is looked at, to 1.46 eV, ε₁ is negative for one polarisation and positive for another, and that is the widest of several such stretches. But to count as hyperbolic it has to be larger in size than ε₂ in both, and no such range is 0.05 eV wide. Within that stretch it comes nearest at 0.46 eV, where ε is −46 + 73i along a, 22 + 35i along b and −7.7 + 67i along c."]}, "run_times": {"this_property": ["r²SCAN single point with independent-particle optics (16 atoms, 280 k-points, 140-point k-mesh for the optics, 243 bands, k·p interpolation between the k-points): 7.2 min on 4 vCPUs (Intel Xeon)."]}}